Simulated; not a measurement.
{"formula": "LaI2F", "space_group": "R3m", "property": "effective masses", "method": {"name": "r²SCAN+rVV10 without spin–orbit coupling or phonons, as the bare bands' conductivity masses, averaged over each edge's carriers at 300 K", "program": "The DFT code and BoltzTraP2 26.3.1", "known_error": "In our tests against HSE06 with spin–orbit coupling, r²SCAN's mean masses were 8% off for the electrons of 12 semiconductors and 13% off for the holes of nine, which were mostly too light."}, "notes": ["A carrier's mass is the harmonic mean over directions.", "The distance to the next band is the least at one k-point, among the states within 0.1 eV of the edge.", "A density-of-states mass gives the effective density of states at 300 K, and can lie under the conductivity mass where a band isn't parabolic.", "Spin–orbit coupling on its heavy atoms can change the masses markedly.", "Spin–orbit coupling splits a degenerate valence top, and can make the holes' density-of-states mass lighter.", "The remaining notes are on the crystal's structure and ground state.", "The gap of a halide in r²SCAN+rVV10 is typically 25 to 35% too narrow, by our tests.", "With spin–orbit coupling a gap in r²SCAN+rVV10 is usually too narrow, so it needn't be nearer the real one than the gap without."], "values": {"electron_mass_mₑ": 1.8, "electron_masses_by_direction_mₑ": {"in the ab plane": 1.6, "along c": 2.7}, "electron_density_of_states_mass_mₑ": 1.6, "effective_density_of_conduction_states_at_300_K_per_cm3": 5.2e+19, "conduction_bottom_at": "Γ", "distance_to_the_next_conduction_band_eV": 0.41, "hole_mass_mₑ": 1.4, "hole_masses_by_direction_mₑ": {"in the ab plane": 1.2, "along c": 2.7}, "hole_density_of_states_mass_mₑ": 2.7, "effective_density_of_valence_states_at_300_K_per_cm3": 1.1e+20, "valence_top_at": "Γ", "distance_to_the_next_valence_band_eV": 0.0}, "structure": {"cell": {"a": 4.279, "c": 23.621}, "sites": [["La", "3a", 0, 0, 0], ["I", "3a", 0, 0, 0.2391], ["I", "3a", 0, 0, 0.4276], ["F", "3a", 0, 0, 0.6667]], "relaxed_in": "r²SCAN+rVV10", "starting_structure": "a calculated one from the Alexandria database"}, "ground_state": {"method": "r²SCAN+rVV10", "program": "dft", "energy_above_hull_meV_per_atom": 0, "magnetic_order": "none"}, "notes_on_the_results": {"notes": ["Two bands meet at the valence top, to within 5 meV."]}, "run_times": {"this_property": ["r²SCAN+rVV10 single point with band energies, 4 runs (4 atoms, 81 k-points): from 15 s (bands at 50 k-points) to 19 s (bands at 137 k-points) on 4 vCPUs (Intel Xeon), summing to 69 s.", "r²SCAN+rVV10 single point with band energies, 2 runs (4 atoms, 81 k-points, bands at 320 k-points): 13 to 14 s each on 16 vCPUs (Intel Xeon).", "BoltzTraP2, band interpolation and Boltzmann transport (4 atoms, 7 bands, 436 irreducible k-points): 20 s on 4 vCPUs (AMD EPYC).", "Together these used 13 vCPU-minutes."]}}